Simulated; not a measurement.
{"material": "amorphous SiO₂/largely crystalline HfO₂ with an oxide layer of 50% Eu and 50% Zr", "family": "dipole layers between amorphous silica and largely crystalline hafnia", "design": {"dopant": "Zr", "codopant": "Eu", "share": 50}, "added_cations_1e14_per_cm2": {"Eu": 3.63, "Zr": 3.63}, "method": "Learned potentials made this structure. NEP89 quenched the two films, and PET-MAD relaxed them, and then, with every mass set to 25 u, melted the middle of the stack at 5000 K, held it at 3200 K for 4.5 ps, cooled it to 1400 K in 9 ps and then to 100 K, and relaxed it. r²SCAN in VASP at 420 eV (PAW, Γ point, dipole correction) then relaxed it for up to 12 steps, towards 0.12 eV/Å. Atoms tagged 0 stayed where the potentials put them, and those tagged 2 moved as one body. A threshold shift is the vacuum step of a blank, which is the same stack with a layer of HfO₂, less this stack's. The learned potential is poor for open 4f shells, so it melted Y in place of Eu, and only the DFT relaxation tells the two apart. There Eu is trivalent, with its 4f electrons held in the core, so their levels are left out of the gap. Our DFT code has no PAW file of Eu, Gd or Yb with 4f in the core, so VASP calculated these cells. The undoped ones are our DFT code's.", "check_against_measurements": "This method missed its check: for six elements, differences between mean shifts were 0.32 V off, where 0.25 was allowed and predicting no change gives 0.44. That supports a large change's direction, and not its size. The other quantities are unchecked. No measured shift was compared for Eu. No measured shift was compared for Zr.", "limits": "There is no silicon channel, gate metal or fixed charge, and the layer was put at the interface by hand. The potentials have no explicit long-range electrostatics. PET-MAD's energies favour large dipoles more than r²SCAN's do, so it probably exaggerates differences between layers. The slab's free faces can set its gap. The melt's height is fixed by an assumed volume for each oxide, which the added thickness mostly repeats.", "note": "This is one small glass. Its step scatters from glass to glass by 0.6 to 1.2 V, depending on the layer, so only the mean of many is a prediction. A state's shares are of its weight inside VASP's PAW spheres, and another division would give other shares.", "zero_of_the_shifts": "The blank only adds HfO₂ to HfO₂, which should shift nothing, yet its vacuum step lies 0.26 ± 0.05 V from that of the stack with no layer, for an unknown cause. So the zero of these shifts is unsure by about that much, and those from the blank were mostly more negative than the measured ones.", "threshold_shift_of_all_cells_V": {"mean": -0.274, "standard_error": 0.07, "cells": 127, "mean_from_the_stack_with_no_layer": -0.013}, "r2SCAN": {"vacuum_step_hafnia_less_silica_eV": -1.14, "slab_gap_eV": 4.054, "highest_filled_state_shares": {"O": 0.89, "Si": 0.0, "Hf": 0.05, "Eu": 0.06, "Zr": 0.0}, "lowest_empty_state_shares": {"O": 0.17, "Si": 0.0, "Hf": 0.59, "Eu": 0.0, "Zr": 0.24}, "threshold_shift_V": -0.685, "largest_force_left_eV_per_angstrom": 0.153, "dopants": {"Eu": {"effective_coordination_number": 5.49, "oxygen_bond_angstrom": 2.302, "share_of_its_oxygens_on_Si": 0.43, "share_of_its_oxygens_on_Hf": 0.62}, "Zr": {"effective_coordination_number": 5.02, "oxygen_bond_angstrom": 2.065, "share_of_its_oxygens_on_Si": 0.37, "share_of_its_oxygens_on_Hf": 0.58}}, "Si_O_Si_bridges": 41, "oxygens_on_one_Si": 14, "O_O_bonds": 0}, "structure_from_the_learned_potentials": {"cell_angstrom": [10.5, 10.5, 29.0], "elements": "O Si O O O O O O Si Si O O O Si O O O Si O O Si O O O Si Si O Si Si Si Si O O O O O O Si Si O Si O Si O O O O O Si Si O O O Si O O O Si O O Si O Si O O Si Si O O O O O Hf O O O Hf O O O O O O O O O Hf O Hf O O O O O O O Hf O O O O O Hf O Hf O O O Hf O Hf Hf Hf O O O Hf O Hf Hf O O O Hf Hf O Hf O Hf O O Hf O O O Hf O Hf Hf Hf O Hf O O Eu O O Zr Eu O Zr Zr Eu O O Eu O O O O O O O Zr O O", "tags": "1100001100011111010100011011000110001000100101011100010010010101011010002121112222112222121221221112211112122222121211112112212221221111121221111111111111111111111111", "positions_angstrom": [[1.374, 2.591, 12.677], [0.716, 1.204, 9.342], [7.84, 9.416, 5.768], [8.157, 5.403, 7.557], [1.144, 0.239, 6.015], [3.814, 4.537, 5.755], [5.359, 5.928, 10.077], [6.88, 0.74, 9.755], [5.002, 1.686, 6.29], [2.759, 5.348, 6.718], [5.724, 2.92, 5.544], [2.671, 2.279, 14.809], [4.437, 10.327, 9.957], [2.82, 2.033, 13.22], [8.1, 5.878, 12.466], [6.565, 5.91, 14.593], [7.448, 3.324, 9.066], [9.365, 5.382, 11.548], [1.737, 1.59, 8.137], [9.576, 1.376, 12.508], [8.158, 5.497, 5.93], [0.932, 2.723, 5.817], [3.029, 6.828, 6.136], [9.141, 5.064, 9.982], [10.437, 8.244, 11.84], [9.995, 9.21, 8.82], [9.934, 8.642, 10.338], [10.475, 2.511, 11.844], [6.322, 9.556, 6.334], [4.019, 7.942, 6.752], [8.679, 4.283, 8.608], [3.795, 7.927, 11.089], [9.908, 4.013, 12.278], [1.177, 5.092, 6.617], [6.14, 9.698, 7.952], [0.122, 8.522, 5.772], [10.407, 6.582, 11.844], [4.744, 5.787, 8.614], [5.435, 4.437, 5.999], [9.903, 0.354, 8.87], [6.574, 5.549, 13.011], [5.652, 0.36, 5.674], [0.051, 3.935, 6.395], [5.71, 6.76, 12.387], [9.838, 3.474, 7.789], [5.394, 2.72, 10.472], [8.956, 8.503, 7.808], [1.546, 0.295, 10.372], [0.034, 8.9, 16.99], [6.287, 2.177, 9.222], [4.578, 7.365, 8.189], [5.369, 8.294, 5.92], [9.338, 4.465, 5.441], [5.269, 7.346, 10.943], [8.583, 6.984, 5.53], [2.973, 9.179, 6.662], [0.182, 2.465, 10.247], [1.333, 9.26, 6.619], [5.412, 1.902, 7.836], [6.259, 4.037, 12.605], [9.041, 8.372, 6.186], [6.285, 8.536, 10.393], [1.845, 1.586, 6.517], [6.808, 8.541, 14.972], [5.596, 4.886, 7.561], [5.407, 2.735, 12.104], [5.937, 9.91, 9.534], [3.397, 1.702, 6.108], [1.462, 8.636, 12.226], [3.217, 5.222, 8.301], [0.969, 8.95, 8.175], [6.674, 5.241, 5.3], [6.6, 7.792, 23.273], [4.87, 6.2, 17.375], [0.056, 6.054, 23.647], [3.684, 6.315, 20.066], [9.581, 0.382, 14.254], [6.706, 9.03, 19.645], [2.498, 9.55, 23.694], [5.303, 9.541, 23.643], [2.817, 4.294, 21.87], [0.097, 4.306, 21.683], [5.382, 0.789, 18.813], [0.964, 10.268, 14.587], [2.499, 6.044, 23.688], [8.072, 0.796, 21.882], [6.598, 0.793, 23.27], [7.744, 9.546, 23.7], [4.499, 2.633, 18.46], [0.103, 0.797, 21.686], [1.38, 5.897, 18.933], [0.048, 2.557, 23.637], [2.822, 0.795, 21.879], [3.92, 9.093, 19.847], [5.353, 7.787, 21.685], [8.075, 7.8, 21.889], [0.132, 0.59, 19.498], [1.319, 4.88, 16.354], [8.482, 2.361, 20.103], [5.346, 4.292, 21.677], [2.492, 2.549, 23.689], [3.153, 4.138, 18.104], [7.18, 0.572, 19.754], [1.449, 9.774, 19.919], [2.826, 5.959, 17.206], [0.105, 7.811, 21.694], [4.471, 8.771, 14.203], [8.069, 4.301, 21.877], [3.937, 6.044, 22.16], [7.74, 2.546, 23.688], [9.187, 6.05, 22.173], [1.349, 4.298, 23.267], [4.011, 9.984, 17.818], [5.352, 0.788, 21.682], [2.888, 9.835, 16.126], [5.302, 6.037, 23.639], [5.208, 7.41, 19.2], [10.373, 1.94, 15.353], [2.036, 7.877, 19.759], [7.811, 4.328, 19.502], [5.298, 2.545, 23.636], [3.334, 6.627, 15.308], [7.674, 0.357, 14.857], [1.355, 7.8, 23.277], [1.349, 0.798, 23.271], [3.088, 1.34, 17.595], [3.938, 9.545, 22.165], [7.744, 6.043, 23.698], [9.182, 2.55, 22.163], [5.477, 8.608, 17.344], [0.054, 9.558, 23.658], [3.933, 2.546, 22.159], [0.495, 10.426, 17.487], [3.557, 2.711, 20.139], [0.806, 7.785, 16.093], [8.357, 7.806, 19.421], [0.839, 2.478, 19.386], [6.595, 4.294, 23.265], [1.724, 0.983, 16.066], [9.191, 9.55, 22.177], [2.823, 7.797, 21.882], [7.31, 9.674, 16.714], [10.354, 8.082, 18.421], [9.191, 6.049, 20.065], [0.387, 3.962, 14.715], [3.874, 3.051, 12.553], [9.077, 9.793, 20.104], [5.722, 10.391, 14.265], [10.086, 5.884, 17.373], [8.879, 4.314, 17.95], [2.983, 9.783, 11.207], [5.255, 7.229, 15.598], [8.626, 7.351, 14.569], [6.799, 6.308, 19.555], [8.083, 0.453, 18.02], [2.3, 8.496, 14.479], [3.202, 0.489, 12.85], [9.528, 5.557, 15.174], [2.892, 7.928, 17.967], [6.204, 3.49, 18.741], [5.862, 1.382, 12.849], [5.464, 0.275, 16.157], [8.017, 7.742, 17.441], [1.938, 4.033, 19.766], [9.298, 9.29, 15.941], [9.478, 8.8, 13.05]]}, "structure_after_r2SCAN": {"cell_angstrom": [10.5, 10.5, 29.0], "elements": "O Si O O O O O O Si Si O O O Si O O O Si O O Si O O O Si Si O Si Si Si Si O O O O O O Si Si O Si O Si O O O O O Si Si O O O Si O O O Si O O Si O Si O O Si Si O O O O O Hf O O O Hf O O O O O O O O O Hf O Hf O O O O O O O Hf O O O O O Hf O Hf O O O Hf O Hf Hf Hf O O O Hf O Hf Hf O O O Hf Hf O Hf O Hf O O Hf O O O Hf O Hf Hf Hf O Hf O O Eu O O Zr Eu O Zr Zr Eu O O Eu O O O O O O O Zr O O", "tags": "1100001100011111010100011011000110001000100101011100010010010101011010002121112222112222121221221112211112122222121211112112212221221111121221111111111111111111111111", "positions_angstrom": [[1.474, 2.532, 12.557], [0.722, 1.197, 9.334], [7.84, 9.416, 5.768], [8.157, 5.403, 7.557], [1.144, 0.239, 6.015], [3.814, 4.537, 5.755], [5.38, 5.93, 10.065], [6.895, 0.743, 9.748], [5.002, 1.686, 6.29], [2.759, 5.348, 6.718], [5.724, 2.92, 5.544], [2.701, 2.215, 14.748], [4.453, 10.311, 9.911], [2.904, 2.014, 13.16], [8.198, 5.851, 12.416], [6.682, 5.81, 14.544], [7.448, 3.324, 9.066], [9.456, 5.363, 11.512], [1.737, 1.59, 8.137], [9.642, 1.382, 12.49], [8.158, 5.497, 5.93], [0.932, 2.723, 5.817], [3.029, 6.828, 6.136], [9.179, 5.064, 9.953], [10.462, 8.227, 11.783], [9.995, 9.21, 8.82], [9.893, 8.62, 10.312], [10.54, 2.491, 11.788], [6.322, 9.556, 6.334], [4.019, 7.942, 6.752], [8.679, 4.283, 8.608], [3.855, 7.921, 11.121], [10.019, 4.002, 12.22], [1.177, 5.092, 6.617], [6.14, 9.698, 7.952], [0.122, 8.522, 5.772], [10.492, 6.568, 11.795], [4.744, 5.787, 8.614], [5.435, 4.437, 5.999], [9.903, 0.354, 8.87], [6.69, 5.503, 12.958], [5.652, 0.36, 5.674], [0.051, 3.935, 6.395], [5.816, 6.726, 12.366], [9.838, 3.474, 7.789], [5.367, 2.728, 10.42], [8.956, 8.503, 7.808], [1.558, 0.309, 10.37], [0.041, 8.783, 16.846], [6.292, 2.174, 9.207], [4.578, 7.365, 8.189], [5.369, 8.294, 5.92], [9.338, 4.465, 5.441], [5.323, 7.336, 10.951], [8.583, 6.984, 5.53], [2.973, 9.179, 6.662], [0.183, 2.477, 10.19], [1.333, 9.26, 6.619], [5.412, 1.902, 7.836], [6.368, 4.009, 12.507], [9.041, 8.372, 6.186], [6.326, 8.535, 10.388], [1.845, 1.586, 6.517], [6.878, 8.5, 14.829], [5.596, 4.886, 7.561], [5.465, 2.733, 12.046], [5.962, 9.906, 9.531], [3.397, 1.702, 6.108], [1.494, 8.621, 12.081], [3.217, 5.222, 8.301], [0.969, 8.95, 8.175], [6.674, 5.241, 5.3], [6.816, 7.588, 23.026], [5.07, 6.082, 17.212], [0.272, 5.849, 23.4], [3.913, 6.118, 19.832], [9.639, 0.294, 14.188], [6.895, 8.864, 19.423], [2.714, 9.345, 23.447], [5.519, 9.337, 23.396], [3.033, 4.09, 21.623], [0.314, 4.101, 21.436], [5.49, 0.509, 18.622], [1.046, 10.181, 14.424], [2.715, 5.84, 23.441], [8.289, 0.591, 21.635], [6.815, 0.588, 23.023], [7.961, 9.342, 23.453], [4.685, 2.357, 18.21], [0.32, 0.592, 21.439], [1.607, 5.697, 18.809], [0.265, 2.352, 23.39], [3.039, 0.59, 21.632], [4.071, 8.865, 19.659], [5.57, 7.582, 21.438], [8.292, 7.595, 21.642], [0.296, 0.448, 19.306], [1.508, 4.762, 16.248], [8.782, 2.157, 19.9], [5.562, 4.087, 21.43], [2.709, 2.344, 23.442], [3.412, 3.922, 17.896], [7.311, 0.439, 19.556], [1.618, 9.594, 19.674], [3.055, 5.763, 17.096], [0.322, 7.606, 21.447], [4.546, 8.683, 14.045], [8.286, 4.096, 21.63], [4.153, 5.839, 21.913], [7.956, 2.342, 23.441], [9.404, 5.845, 21.926], [1.565, 4.094, 23.02], [4.057, 9.772, 17.667], [5.568, 0.584, 21.435], [2.938, 9.642, 15.975], [5.518, 5.833, 23.392], [5.421, 7.243, 19.014], [10.465, 1.763, 15.342], [2.184, 7.706, 19.581], [7.975, 4.098, 19.321], [5.514, 2.34, 23.389], [3.453, 6.48, 15.204], [7.701, 0.318, 14.714], [1.571, 7.595, 23.03], [1.566, 0.594, 23.024], [3.185, 1.129, 17.452], [4.155, 9.341, 21.918], [7.961, 5.838, 23.451], [9.399, 2.345, 21.916], [5.58, 8.491, 17.176], [0.271, 9.353, 23.41], [4.149, 2.341, 21.912], [0.606, 10.263, 17.34], [3.781, 2.481, 19.906], [0.631, 7.665, 15.816], [8.523, 7.64, 19.206], [1.052, 2.299, 19.129], [6.811, 4.089, 23.018], [1.81, 0.81, 15.927], [9.408, 9.345, 21.93], [3.04, 7.593, 21.635], [7.334, 9.653, 16.547], [10.498, 7.919, 18.264], [9.386, 5.868, 19.821], [0.493, 3.794, 14.627], [3.962, 3.076, 12.573], [9.252, 9.618, 19.87], [5.771, 10.321, 14.096], [10.242, 5.693, 17.305], [8.963, 4.068, 17.745], [3.017, 9.779, 11.17], [5.363, 7.153, 15.431], [8.793, 7.282, 14.618], [6.998, 6.112, 19.33], [8.171, 0.377, 17.835], [2.341, 8.302, 14.31], [3.327, 0.484, 12.787], [9.611, 5.353, 15.096], [2.962, 7.749, 17.761], [6.436, 3.048, 18.695], [5.938, 1.359, 12.722], [5.49, 0.196, 15.995], [8.193, 7.616, 17.204], [2.178, 3.818, 19.563], [9.329, 9.345, 15.847], [9.544, 8.789, 13.007]]}, "run_times": ["melt and quench of 2 cells with the learned potential PET-MAD, 64 runs (166 atoms): 3,130 to 5,239 s each on 4 vCPUs (AMD EPYC, Intel Xeon).", "r²SCAN relaxation in VASP, 128 runs (166 atoms): 823 to 12,157 s each on 16 vCPUs (AMD EPYC, Intel Xeon).", "HSE06 single point in VASP, 4 runs (166 atoms): 1,653 to 2,322 s each on 16 vCPUs (AMD EPYC, Intel Xeon)."]}